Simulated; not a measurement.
{"formula": "Cs3CaCd2Br9", "space_group": "P-3m1", "property": "relaxed structure and formation energy", "method": {"name": "r²SCAN+rVV10", "program": "dft"}, "notes": ["A learned potential took the relaxation's first steps, and DFT finished it. No distortion of lower symmetry was looked for, except any that an order of spins or orbitals brings, so the crystal may be unstable against one.", "The hull is built from a list of measured and predicted phases of these elements, in the same method. Most of those were relaxed by a learned potential and then loosely by DFT, which in a few left the potential's cell as it was.", "A label such as Cs1 counts that element's sites, in the structure's order.", "The formation energy is relative to bcc Cs, fcc Ca, hcp Cd and solid Br₂.", "Our list of phases has no other structure of this formula, so none was compared.", "The gap of a halide in r²SCAN+rVV10 is typically 25 to 35% too narrow, by our tests."], "structure": {"cell": {"a": 7.843, "c": 9.61}, "sites": [["Cs", "1a", 0, 0, 0], ["Cs", "2d", "1/3", "2/3", 0.3303], ["Ca", "1b", 0, 0, 0.5], ["Cd", "2d", "1/3", "2/3", 0.8366], ["Br", "3e", 0.5, 0, 0], ["Br", "6i", 0.1695, 0.8305, 0.6706]], "relaxed_in": "r²SCAN+rVV10", "before_relaxation": {"source": "a calculated one from the Alexandria database", "space_group": "P-3m1", "cell": {"a": 8.006, "c": 9.816}, "sites": [["Cs", "1a", 0, 0, 0], ["Cs", "2d", "1/3", "2/3", 0.33], ["Ca", "1b", 0, 0, 0.5], ["Cd", "2d", "1/3", "2/3", 0.8357], ["Br", "3e", 0.5, 0, 0], ["Br", "6i", 0.1692, 0.8308, 0.6703]]}}, "values": {"formation_energy_eV_per_atom": -1.736, "energy_above_hull_meV_per_atom": 13, "cohesive_energy_eV_per_atom": 3.11, "band_gap_eV": 2.64, "gap_is_direct": false, "least_direct_gap_eV": 2.73, "density_g_per_cm3": 4.48, "volume_Å3_per_atom": 34.13, "magnetic_order": "none", "dimensions_of_bonding": 3, "is_polar": false, "nearest_neighbours_Å": {"Cd–Br": 2.74, "Ca–Br": 2.83, "Cs–Br": 3.9}, "neighbours": {"Cs1": "12 Br (6 at 3.91 and 6 at 3.92 Å) [CsBr₁₂ cuboctahedron]", "Cs2": "12 Br (3 at 3.90, 6 at 3.92 and 3 at 3.96 Å) [CsBr₁₂ cuboctahedron]", "Ca": "6 Br at 2.83 Å [CaBr₆ octahedron]", "Cd": "6 Br (3 at 2.74 and 3 at 2.76 Å) [CdBr₆ octahedron]", "Br1": "2 Cd at 2.76 Å (180° apart) and 4 Cs (2 at 3.90 and 2 at 3.92 Å)", "Br2": "1 Cd at 2.74 Å, 1 Ca at 2.83 Å and 4 Cs (1 at 3.91, 2 at 3.92 and 1 at 3.96 Å)"}, "lowest_mixture_of_other_formulas": [{"formula": "CsCdBr3", "space_group": "P6_3/mmc", "share_of_atoms": 0.667, "formation_energy_eV_per_atom": -1.498, "structure_is_from": "the Materials Project"}, {"formula": "CsCaBr3", "space_group": "Pm-3m", "share_of_atoms": 0.333, "formation_energy_eV_per_atom": -2.254, "structure_is_from": "the Materials Project"}], "energy_above_that_mixture_meV_per_atom": 13}, "notes_on_the_results": {"notes": ["Through its 6 Br, Ca shares corners with 6 Cd. Through its 6 Br, Cd shares corners with 3 Ca and 3 Cd (Cd–Br–Cd 180°). That count leaves out Cs.", "No moments survive from a start with parallel spins.", "The band gap is indirect, from A to Γ. The least direct gap lies at Γ."], "on_the_method": {"known_error": "On compounds with a large volume per atom in our tests, it missed measured formation enthalpies by 0.06 eV per atom and volumes by 1.7% on average. Its competing phases and elements may have used any of our builds. Put on one zero, their energies agreed within 0.13 meV per atom in nine of ten, but about one magnetic run in fifty ended in another state."}}, "run_times": {"relaxation_and_ground_state": ["The learned potential PET-MAD, first guess at the structure, which DFT may not use (15 atoms): 12 s on 4 vCPUs (AMD EPYC).", "r²SCAN+rVV10 single point, 2 runs (15 atoms): 19 s (18 k-points, spin-polarised) and 25 s (100 k-points) on 4 vCPUs (Intel Xeon).", "r²SCAN+rVV10 relaxation (15 atoms, 18 k-points, 5 steps): 20 s on 4 vCPUs (Intel Xeon).", "r²SCAN+rVV10 single point with band energies, 2 runs (15 atoms, 18 k-points): 7 s (bands at 44 k-points) and 14 s (bands at 30 k-points) on 16 vCPUs.", "Together these used 11 vCPU-minutes."]}}